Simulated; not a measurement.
{"material": "amorphous SiO₂/largely crystalline HfO₂ with an oxide layer of Lu", "family": "dipole layers between amorphous silica and largely crystalline hafnia", "design": {"dopant": "Lu", "codopant": null, "share": 50}, "added_cations_1e14_per_cm2": {"Lu": 7.26}, "method": "Learned potentials made this structure. NEP89 quenched the two films, and PET-MAD relaxed them, and then, with every mass set to 25 u, melted the middle of the stack at 5000 K, held it at 3200 K for 4.5 ps, cooled it to 1400 K in 9 ps and then to 100 K, and relaxed it. r²SCAN at 500 eV (PAW, Γ point, dipole correction) then relaxed it for up to 12 steps, towards 0.12 eV/Å. Atoms tagged 0 stayed where the potentials put them, and those tagged 2 moved as one body. The undoped stacks' and crystalline oxides' values were calculated beforehand in the DFT code, with the same PAW files. A threshold shift is the vacuum step of a blank, which is the same stack with a layer of HfO₂, less this stack's.", "check_against_measurements": "This method missed its check: for six elements, differences between mean shifts were 0.32 V off, where 0.25 was allowed and predicting no change gives 0.44. That supports a large change's direction, and not its size. The other quantities are unchecked. No measured shift was compared for Lu.", "limits": "There is no silicon channel, gate metal or fixed charge, and the layer was put at the interface by hand. The potentials have no explicit long-range electrostatics. PET-MAD's energies favour large dipoles more than r²SCAN's do, so it probably exaggerates differences between layers. The slab's free faces can set its gap. The melt's height is fixed by an assumed volume for each oxide, which the added thickness mostly repeats.", "note": "This is one small glass. Its step scatters from glass to glass by 0.6 to 1.2 V, depending on the layer, so only the mean of many is a prediction. A state's shares are as the DFT code divides it among the atoms, and another division would give other shares.", "zero_of_the_shifts": "The blank only adds HfO₂ to HfO₂, which should shift nothing, yet its vacuum step lies 0.26 ± 0.05 V from that of the stack with no layer, for an unknown cause. So the zero of these shifts is unsure by about that much, and those from the blank were mostly more negative than the measured ones. This layer's mean shift is negative from the blank and positive from the stack with no layer, so the calculation doesn't show which way it moves a threshold.", "threshold_shift_of_all_cells_V": {"mean": -0.252, "standard_error": 0.076, "cells": 128, "mean_from_the_stack_with_no_layer": 0.013}, "r2SCAN": {"vacuum_step_hafnia_less_silica_eV": -1.017, "slab_gap_eV": 4.15, "highest_filled_state_shares": {"Si": 0.0, "O": 0.85, "Hf": 0.03, "Lu": 0.13}, "lowest_empty_state_shares": {"Si": 0.0, "O": 0.4, "Hf": 0.6, "Lu": 0.0}, "threshold_shift_V": -0.51, "largest_force_left_eV_per_angstrom": 0.08, "dopants": {"Lu": {"effective_coordination_number": 5.33, "oxygen_bond_angstrom": 2.201, "share_of_its_oxygens_on_Si": 0.24, "share_of_its_oxygens_on_Hf": 0.76}}, "Si_O_Si_bridges": 44, "oxygens_on_one_Si": 8, "O_O_bonds": 0}, "structure_from_the_learned_potentials": {"cell_angstrom": [10.5, 10.5, 29.0], "elements": "Si Si O O Si O Si O Si Si O O O O O O Si O O Si O O Si O O O O O Si O O O O Si O O Si Si O O Si O Si Si O O Si Si O O O O O O Si O O O O O O O Si O O Si O Si Si O O Si O O O Hf Hf O Hf Hf O Hf Hf O O O O O O Hf O O O O O O O O O Hf Hf O O O Hf Hf O O O Hf O O O O Hf O Hf O O Hf Hf O Hf Hf Hf Hf O O O O O Hf O Hf O O O O O Hf O O O Hf O O O O O O Lu O Lu O O Lu O O Lu Lu Lu Lu O Lu", "tags": "10101111000111100010000110110000000110011110001110101001110001100001000111221222111212212211122122212112111212222121112212112121112222112121112211111111111111111111", "positions_angstrom": [[0.382, 5.001, 11.026], [3.743, 7.962, 6.199], [1.342, 8.078, 13.113], [6.683, 7.696, 8.094], [10.365, 8.573, 12.695], [1.357, 7.992, 9.451], [6.593, 9.938, 11.919], [2.682, 5.594, 9.166], [7.82, 4.75, 7.252], [2.595, 2.684, 7.528], [5.491, 1.182, 6.365], [10.483, 6.033, 16.155], [4.284, 6.626, 11.832], [2.342, 1.55, 15.841], [6.106, 9.912, 10.37], [7.615, 5.301, 8.77], [2.109, 6.927, 8.508], [10.08, 1.79, 8.364], [6.468, 6.786, 10.5], [6.416, 6.373, 8.978], [4.412, 10.348, 8.327], [3.906, 3.559, 7.847], [4.159, 0.345, 6.791], [8.133, 0.008, 11.911], [5.628, 0.444, 12.781], [9.396, 4.462, 7.088], [3.17, 1.56, 13.307], [4.263, 1.198, 10.698], [6.806, 7.455, 6.482], [1.114, 6.364, 7.376], [6.284, 1.548, 8.861], [2.072, 2.208, 8.964], [2.573, 7.153, 5.346], [4.028, 4.717, 8.968], [5.128, 5.672, 8.315], [0.33, 3.635, 10.177], [10.252, 7.753, 9.624], [6.64, 1.864, 7.296], [7.368, 5.939, 6.226], [1.911, 5.29, 11.598], [9.572, 3.641, 13.465], [10.23, 6.153, 10.051], [9.57, 0.796, 12.011], [9.496, 8.738, 6.554], [3.752, 9.564, 5.899], [1.523, 3.654, 6.855], [4.05, 0.689, 12.258], [0.545, 2.159, 9.585], [4.273, 4.312, 10.528], [0.493, 5.216, 5.159], [6.236, 8.424, 12.495], [6.892, 3.44, 7.019], [9.96, 4.756, 12.337], [9.544, 8.254, 8.115], [1.056, 6.641, 5.784], [9.403, 8.065, 13.875], [9.891, 8.448, 11.092], [0.038, 1.084, 10.721], [3.296, 7.754, 7.763], [2.926, 1.389, 6.637], [8.011, 1.134, 6.899], [10.496, 10.27, 12.927], [3.539, 5.084, 11.785], [10.473, 7.84, 5.601], [5.292, 7.533, 5.866], [9.605, 1.288, 6.87], [10.063, 10.273, 6.489], [5.23, 0.519, 9.565], [0.107, 3.94, 6.151], [7.954, 8.522, 6.012], [10.096, 2.412, 5.762], [5.992, 6.86, 12.017], [3.236, 0.176, 17.803], [3.265, 5.699, 19.376], [1.848, 4.056, 22.024], [8.568, 0.555, 23.406], [4.418, 8.041, 16.287], [4.566, 7.561, 21.831], [3.321, 0.557, 23.416], [5.982, 2.307, 22.306], [5.624, 9.338, 19.952], [9.911, 7.952, 15.872], [9.248, 4.333, 16.15], [9.819, 4.06, 21.82], [8.104, 0.244, 18.625], [9.818, 0.558, 21.824], [4.617, 2.311, 23.782], [5.513, 7.439, 17.992], [4.567, 0.561, 21.828], [0.735, 5.807, 22.306], [3.307, 2.502, 19.102], [0.281, 9.237, 20.049], [4.535, 6.685, 14.923], [9.816, 7.559, 21.821], [1.847, 7.559, 22.026], [5.64, 0.769, 18.025], [9.865, 2.31, 23.78], [7.425, 9.308, 23.83], [7.424, 5.803, 23.835], [1.865, 2.333, 17.714], [5.982, 9.307, 22.308], [0.87, 9.321, 16.03], [7.42, 5.488, 16.415], [2.174, 2.308, 23.841], [6.96, 9.311, 18.036], [4.356, 0.5, 19.574], [0.368, 3.819, 17.895], [2.176, 9.308, 23.84], [8.31, 8.542, 16.741], [3.32, 7.558, 23.418], [7.097, 0.557, 22.014], [4.567, 4.065, 21.83], [1.847, 0.558, 22.028], [7.842, 7.788, 19.209], [0.734, 2.307, 22.309], [5.593, 2.254, 20.225], [4.222, 7.524, 19.666], [5.923, 4.168, 18.323], [9.866, 9.304, 23.78], [8.571, 7.554, 23.407], [6.957, 5.944, 18.357], [7.424, 2.305, 23.829], [1.608, 9.366, 18.233], [9.733, 7.406, 19.693], [0.733, 9.307, 22.309], [9.955, 3.95, 19.745], [7.097, 4.058, 22.016], [0.698, 0.683, 18.097], [3.852, 4.474, 13.209], [2.92, 7.704, 17.619], [7.094, 7.555, 22.022], [3.32, 4.057, 23.417], [9.866, 5.805, 23.777], [8.57, 4.055, 23.405], [8.565, 2.592, 19.91], [9.339, 2.194, 12.753], [4.617, 5.808, 23.792], [0.702, 2.396, 20.206], [2.174, 5.808, 23.837], [4.507, 4.067, 19.718], [0.508, 5.809, 20.151], [8.252, 4.074, 14.322], [4.619, 9.31, 23.786], [5.98, 5.805, 22.313], [0.163, 3.542, 14.671], [3.291, 9.77, 12.277], [8.442, 2.84, 17.003], [8.791, 5.464, 18.939], [0.316, 7.69, 18.04], [3.031, 9.192, 19.814], [2.976, 3.338, 14.769], [4.986, 2.875, 15.381], [1.783, 0.002, 14.426], [5.793, 9.478, 16.297], [3.506, 9.386, 15.017], [1.627, 5.759, 17.749], [2.605, 4.109, 16.755], [5.741, 5.91, 20.188], [3.39, 7.988, 13.286], [6.09, 4.761, 14.766], [7.11, 2.258, 18.465], [9.795, 0.755, 19.696], [6.532, 5.773, 12.992], [4.586, 0.816, 16.117]]}, "structure_after_r2SCAN": {"cell_angstrom": [10.5, 10.5, 29.0], "elements": "Si Si O O Si O Si O Si Si O O O O O O Si O O Si O O Si O O O O O Si O O O O Si O O Si Si O O Si O Si Si O O Si Si O O O O O O Si O O O O O O O Si O O Si O Si Si O O Si O O O Hf Hf O Hf Hf O Hf Hf O O O O O O Hf O O O O O O O O O Hf Hf O O O Hf Hf O O O Hf O O O O Hf O Hf O O Hf Hf O Hf Hf Hf Hf O O O O O Hf O Hf O O O O O Hf O O O Hf O O O O O O Lu O Lu O O Lu O O Lu Lu Lu Lu O Lu", "tags": "10101111000111100010000110110000000110011110001110101001110001100001000111221222111212212211122122212112111212222121112212112121112222112121112211111111111111111111", "positions_angstrom": [[0.377, 5.012, 10.985], [3.743, 7.962, 6.199], [1.171, 8.032, 12.892], [6.683, 7.696, 8.094], [10.208, 8.583, 12.551], [1.353, 8.007, 9.434], [6.474, 9.993, 11.916], [2.679, 5.592, 9.165], [7.82, 4.75, 7.252], [2.595, 2.684, 7.528], [5.491, 1.182, 6.365], [10.325, 6.154, 15.922], [4.232, 6.657, 11.72], [2.098, 1.699, 15.656], [6.012, 9.928, 10.366], [7.615, 5.301, 8.77], [2.109, 6.927, 8.508], [10.08, 1.79, 8.364], [6.46, 6.849, 10.476], [6.416, 6.373, 8.978], [4.412, 10.348, 8.327], [3.906, 3.559, 7.847], [4.159, 0.345, 6.791], [8.006, 0.082, 11.871], [5.476, 0.495, 12.748], [9.396, 4.462, 7.088], [3.021, 1.642, 13.167], [4.242, 1.322, 10.625], [6.806, 7.455, 6.482], [1.114, 6.364, 7.376], [6.284, 1.548, 8.861], [2.072, 2.208, 8.964], [2.573, 7.153, 5.346], [4.028, 4.717, 8.968], [5.128, 5.672, 8.315], [0.342, 3.648, 10.138], [10.241, 7.762, 9.578], [6.64, 1.864, 7.296], [7.368, 5.939, 6.226], [1.904, 5.257, 11.602], [9.482, 3.685, 13.356], [10.262, 6.169, 10.008], [9.466, 0.824, 11.932], [9.496, 8.738, 6.554], [3.752, 9.564, 5.899], [1.523, 3.654, 6.855], [3.926, 0.768, 12.148], [0.545, 2.165, 9.578], [4.279, 4.298, 10.513], [0.493, 5.216, 5.159], [6.12, 8.483, 12.482], [6.892, 3.44, 7.019], [9.89, 4.796, 12.241], [9.544, 8.254, 8.115], [1.056, 6.641, 5.784], [9.2, 8.104, 13.689], [9.75, 8.504, 10.954], [-0.002, 1.095, 10.692], [3.296, 7.754, 7.763], [2.926, 1.389, 6.637], [8.011, 1.134, 6.899], [10.361, 10.267, 12.828], [3.542, 5.102, 11.741], [10.473, 7.84, 5.601], [5.292, 7.533, 5.866], [9.605, 1.288, 6.87], [10.063, 10.273, 6.489], [5.198, 0.557, 9.553], [0.107, 3.94, 6.151], [7.954, 8.522, 6.012], [10.096, 2.412, 5.762], [5.924, 6.931, 11.973], [2.983, 0.333, 17.578], [3.053, 5.845, 19.155], [1.619, 4.202, 21.723], [8.339, 0.701, 23.105], [4.193, 8.141, 16.037], [4.338, 7.707, 21.53], [3.092, 0.704, 23.115], [5.753, 2.453, 22.004], [5.401, 9.457, 19.674], [9.708, 8.047, 15.674], [9.081, 4.473, 15.992], [9.59, 4.206, 21.519], [7.869, 0.372, 18.321], [9.589, 0.704, 21.523], [4.388, 2.457, 23.481], [5.293, 7.553, 17.717], [4.338, 0.707, 21.527], [0.506, 5.954, 22.005], [3.077, 2.606, 18.923], [0.051, 9.379, 19.768], [4.31, 6.799, 14.68], [9.587, 7.705, 21.52], [1.618, 7.705, 21.725], [5.405, 0.871, 17.758], [9.636, 2.456, 23.479], [7.196, 9.454, 23.529], [7.196, 5.949, 23.534], [1.62, 2.466, 17.551], [5.753, 9.454, 22.007], [0.648, 9.438, 15.811], [7.243, 5.599, 16.163], [1.946, 2.454, 23.54], [6.725, 9.428, 17.766], [4.126, 0.645, 19.313], [0.137, 3.971, 17.63], [1.947, 9.454, 23.539], [8.081, 8.614, 16.502], [3.091, 7.704, 23.116], [6.868, 0.703, 21.713], [4.338, 4.211, 21.529], [1.618, 0.704, 21.726], [7.602, 7.911, 18.96], [0.505, 2.453, 22.008], [5.384, 2.405, 19.935], [4.003, 7.681, 19.396], [5.686, 4.307, 18.013], [9.637, 9.45, 23.479], [8.342, 7.7, 23.106], [6.732, 6.08, 18.081], [7.195, 2.451, 23.528], [1.378, 9.506, 17.989], [9.492, 7.544, 19.411], [0.504, 9.453, 22.008], [9.676, 4.076, 19.457], [6.868, 4.204, 21.714], [0.445, 0.804, 17.816], [3.916, 4.494, 13.151], [2.703, 7.838, 17.398], [6.865, 7.701, 21.721], [3.091, 4.203, 23.116], [9.637, 5.951, 23.476], [8.341, 4.201, 23.104], [8.301, 2.718, 19.654], [9.289, 2.224, 12.671], [4.388, 5.954, 23.491], [0.473, 2.55, 19.867], [1.945, 5.954, 23.536], [4.282, 4.206, 19.421], [0.279, 5.942, 19.843], [8.127, 4.085, 14.155], [4.39, 9.456, 23.485], [5.751, 5.951, 22.012], [0.073, 3.635, 14.556], [3.164, 9.858, 12.033], [8.268, 2.962, 16.802], [8.588, 5.608, 18.604], [0.086, 7.828, 17.779], [2.808, 9.336, 19.574], [2.753, 3.48, 14.642], [4.77, 2.93, 15.257], [1.557, 0.147, 14.291], [5.574, 9.57, 16.028], [3.259, 9.482, 14.79], [1.411, 5.897, 17.585], [2.443, 4.233, 16.634], [5.538, 6.03, 19.897], [3.21, 8.083, 13.053], [5.939, 4.737, 14.582], [6.859, 2.38, 18.18], [9.54, 0.884, 19.4], [6.486, 5.837, 12.913], [4.353, 0.897, 15.871]]}, "run_times": ["melt and quench of 2 cells with the learned potential PET-MAD, 64 runs (164 atoms): 2,737 to 4,659 s each on 4 vCPUs (AMD EPYC, Intel Xeon).", "r²SCAN relaxation, 128 runs (164 atoms): 130 to 1,307 s each on 16 vCPUs (AMD EPYC, Intel Xeon).", "HSE06 single point, 4 runs (164 atoms): 473 to 563 s each on 16 vCPUs (AMD EPYC)."]}